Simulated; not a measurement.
{"formula": "Mn3Ge", "space_group": "P6_3/mmc", "property": "relaxed structure and ground state", "method": {"name": "RPBE", "program": "dft", "in_general": "The crystal is relaxed with density functional theory in a plane-wave PAW code, using RPBE, a GGA functional, with spin. DFT starts from a learned potential's guess (PET-MAD or PET-OMat) where that lies near the starting structure, and from the starting structure too where the guess goes far. A few collinear magnetic orders are tried wherever a moment survives, and the relaxation keeps the starting symmetry unless such an order lowers it. All this is at 0 K, for perfectly ordered crystals, without zero-point energy, spin–orbit coupling, a Hubbard U or long-range dispersion forces.", "caveats": ["Real crystals have a little extra Mn on the Ge sites. This is the ideal Mn₃Ge."]}, "structure": {"cell": {"a": 5.205, "c": 4.285}, "sites": [["Mn", "6h", 0.8362, 0.6724, 0.25], ["Ge", "2c", "1/3", "2/3", 0.25]], "relaxed_in": "RPBE", "starting_structure": "a calculated one from the Materials Project", "before_relaxation": {"space_group": "P6_3/mmc", "cell": {"a": 5.178, "c": 4.178}, "sites": [["Mn", "6h", 0.8387, 0.6774, 0.25], ["Ge", "2c", "1/3", "2/3", 0.25]]}}, "values": {"volume_Å3_per_atom": 12.57, "density_g_per_cm3": 7.84, "formation_energy_eV_per_atom": -0.095, "band_gap_eV": 0.0, "magnetic_order": "antiferromagnetic", "net_spin_moment_μB_per_formula_unit": 0.0, "largest_atomic_spin_moment_μB": 2.06}, "notes_on_the_results": {"notes": ["Relaxed Mn₃Ge: space group P6_3/mmc, 8 atoms in the primitive cell, 12.57 Å³ per atom, 7.84 g/cm³", "Neighbours: Mn has 8 Mn (2 at 2.56, 4 at 2.60 and 2 at 2.65 Å) and 4 Ge (2 at 2.60 and 2 at 2.63 Å) [anticuboctahedron]. Ge has 12 Mn (6 at 2.60 and 6 at 2.63 Å) [anticuboctahedron]. The shortest Ge–Ge distance is 3.69 Å.", "Formation energy: −0.095 eV per atom, from α-Mn (space group I-43m, taken as ferrimagnetic, unlike the real metal) and Ge (space group Fd-3m).", "Magnetism: antiferromagnetic, with no net moment. Spins are parallel out to 2.56 Å, and opposed in all of the Mn–Mn pairs at 2.60 Å and in none at 2.65 Å. The spins form alternating (001) layers, 2.1 Å apart. The moments within atomic spheres, whose radii are about 0.4 of each atom's shortest bond and so grow with it, are Mn ±2.06 μB.", "This is the lowest state found from 20 collinear starts. On the structure relaxed from parallel spins, rougher runs with fewer k-points give the states these energies in meV per Mn, by the share of Mn–Mn pairs that are opposed: this order (none at 2.51 Å, all at 2.56 Å and none at 2.70 Å), −77; none at 2.51 Å, all at 2.56 Å and 2/3 at 2.70 Å, −61; 2/3 at 2.51 Å, 2/3 at 2.56 Å and 2/3 at 2.70 Å, −37; 1/3 at 2.51 Å, 2/3 at 2.56 Å and 1/3 at 2.70 Å, −30; parallel, 0. With each relaxed and with the full k-points, this state lies 84 meV per Mn below parallel spins. The list leaves out further states, from −20 up.", "Band gap (RPBE): none, so it is a metal. The density of states at the Fermi level, averaged over about 0.1 eV, is 0.66 per eV per atom."]}, "run_times": {"this_calculation": ["RPBE single point, 25 runs: from 6 s (8 atoms, 441 k-points, light settings) to 1.9 min (8 atoms, 441 k-points, spin-polarised, light settings) on 4 vCPUs, summing to 16 min.", "RPBE single point, 2 runs (16 atoms, spin-polarised): 18 s (600 k-points) and 20 s (245 k-points, light settings) on 16 vCPUs (AMD EPYC).", "RPBE relaxation, 2 runs (8 atoms, spin-polarised): 98 s (441 k-points, 5 steps) and 2.3 min (576 k-points, 7 steps) on 4 vCPUs (AMD EPYC).", "RPBE relaxation, 3 runs (spin-polarised): from 33 s (8 atoms, 441 k-points, 6 steps) to 81 s (16 atoms, 180 k-points, 6 steps) on 16 vCPUs, summing to 2.8 min.", "RPBE single point with band energies (8 atoms, 1,200 k-points, bands at 192 k-points, spin-polarised): 21 s on 16 vCPUs (AMD EPYC).", "Together these used 2.3 vCPU-hours."]}}